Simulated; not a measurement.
{"formula": "La4YS7", "space_group": "Cm", "property": "electric field gradients and quadrupole couplings", "method": {"name": "r²SCAN+rVV10", "program": "dft", "known_error": "In our tests on 74 crystals, 83 quadrupole couplings of various elements lay typically 10% from the measured ones, and within 25% four times in five, though small ones can be far off."}, "notes": ["The gradients are for atoms at rest. Vzz is the tensor's principal value of largest size. A coupling is the size of eQVzz/h, for the isotope's tabulated quadrupole moment Q (Stone, IAEA, INDC(NDS)-0833, 2021). A site's number counts its element's sites in the structure's order."], "caution": "Some of these results are doubtful; see the notes after them.", "structure": {"cell": {"a": 13.483, "b": 4.003, "c": 11.915, "beta": 105.76}, "sites": [["La", "2a", 0, 0, 0], ["La", "2a", 0.1122, 0, 0.4305], ["La", "2a", 0.304, 0, 0.198], ["La", "2a", 0.6984, 0, 0.8093], ["Y", "2a", 0.8877, 0, 0.5804], ["S", "2a", 0.0399, 0, 0.7797], ["S", "2a", 0.2719, 0, 0.651], ["S", "2a", 0.3391, 0, 0.9524], ["S", "2a", 0.4923, 0, 0.5059], ["S", "2a", 0.6608, 0, 0.0545], ["S", "2a", 0.7431, 0, 0.3628], ["S", "2a", 0.9595, 0, 0.2188]], "relaxed_in": "r²SCAN+rVV10", "starting_structure": "a calculated one from the Alexandria database"}, "values": {"sites": {"La1": {"Vzz_1e21_V_per_m2": -6.94, "asymmetry": 0.22, "Vzz_axis": "at 29° to its shortest bond (to S)", "isotope": "139La", "quadrupole_coupling_size_MHz": 34.5, "highest_NQR_line_MHz": 7.37}, "La2": {"Vzz_1e21_V_per_m2": -4.93, "asymmetry": 0.03, "Vzz_axis": "at 34° to its shortest bond (to S)", "isotope": "139La", "quadrupole_coupling_size_MHz": 24.6, "highest_NQR_line_MHz": 5.26}, "La3": {"Vzz_1e21_V_per_m2": -8.62, "asymmetry": 0.61, "Vzz_axis": "along b", "isotope": "139La", "quadrupole_coupling_size_MHz": 42.9, "highest_NQR_line_MHz": 8.84}, "La4": {"Vzz_1e21_V_per_m2": -8.59, "asymmetry": 0.94, "Vzz_axis": "along b", "isotope": "139La", "quadrupole_coupling_size_MHz": 42.8, "highest_NQR_line_MHz": 8.3}, "Y": {"Vzz_1e21_V_per_m2": -1.44, "asymmetry": 0.86}, "S1": {"Vzz_1e21_V_per_m2": -1.6, "asymmetry": 0.93, "isotope": "33S", "quadrupole_coupling_size_MHz": 2.69, "highest_NQR_line_MHz": 1.53}, "S2": {"Vzz_1e21_V_per_m2": -3.02, "asymmetry": 0.35, "isotope": "33S", "quadrupole_coupling_size_MHz": 5.07, "highest_NQR_line_MHz": 2.59}, "S3": {"Vzz_1e21_V_per_m2": -0.72, "asymmetry": 0.35, "isotope": "33S", "quadrupole_coupling_size_MHz": 1.21, "highest_NQR_line_MHz": 0.615}, "S4": {"Vzz_1e21_V_per_m2": 1.05, "asymmetry": 0.5, "isotope": "33S", "quadrupole_coupling_size_MHz": 1.77, "highest_NQR_line_MHz": 0.922}, "S5": {"Vzz_1e21_V_per_m2": -0.47, "asymmetry": 0.82, "isotope": "33S", "quadrupole_coupling_size_MHz": 0.788, "highest_NQR_line_MHz": 0.436}, "S6": {"Vzz_1e21_V_per_m2": -1.43, "asymmetry": 0.53, "isotope": "33S", "quadrupole_coupling_size_MHz": 2.4, "highest_NQR_line_MHz": 1.25}, "S7": {"Vzz_1e21_V_per_m2": -1.93, "asymmetry": 0.32, "isotope": "33S", "quadrupole_coupling_size_MHz": 3.24, "highest_NQR_line_MHz": 1.64}}}, "ground_state": {"method": "r²SCAN+rVV10", "program": "dft", "energy_above_hull_meV_per_atom": 38, "magnetic_order": "none"}, "notes_on_the_results": {"notes": ["At Y, S1, S2, S3, S4, S5, S6 and S7, a coarser mesh of k-points may change the gradient by up to a quarter, or by 0.04 × 10²¹ V/m² where it is small.", "Where the asymmetry is near 1, Vzz's sign and axis say little.", "The remaining notes are on the crystal's structure and ground state.", "The ground state's Fermi level lies about 0.9 eV above a gap of about 1.3 eV, with 1 electron between them for every 12 atoms."]}, "run_times": {"this_property": ["r²SCAN+rVV10 single point with electric field gradients, 2 runs (12 atoms): 28 s (400 k-points) and 50 s (750 k-points) on 16 vCPUs (AMD EPYC)."]}}